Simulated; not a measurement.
{"formula": "CdIn2Te4", "space_group": "I-4", "property": "electric field gradients and quadrupole couplings", "method": {"name": "r²SCAN+rVV10", "program": "dft", "known_error": "In our tests on 74 crystals, 83 quadrupole couplings of various elements lay typically 10% from the measured ones, and within 25% four times in five, though small ones can be far off."}, "notes": ["The gradients are for atoms at rest. Vzz is the tensor's principal value of largest size. A coupling is the size of eQVzz/h, for the isotope's tabulated quadrupole moment Q (Stone, IAEA, INDC(NDS)-0833, 2021). A site's number counts its element's sites in the structure's order.", "Spin–orbit coupling is left out, which can move the gradients at and beside In and Te. In our tests it moved some heavy elements' by next to nothing, and Bi's in Bi₂Se₃ by over half.", "The remaining notes are on the crystal's structure and ground state.", "The gap in r²SCAN+rVV10 is typically 20 to 30% too narrow, by our tests.", "With spin–orbit coupling a gap in r²SCAN+rVV10 is usually too narrow, so it needn't be nearer the real one than the gap without."], "values": {"sites": {"Cd": {"Vzz_1e21_V_per_m2": -0.58, "asymmetry": 0.0}, "In1": {"Vzz_1e21_V_per_m2": -1.31, "asymmetry": 0.0, "Vzz_axis": "along c", "isotope": "115In", "quadrupole_coupling_size_MHz": 24.4, "highest_NQR_line_MHz": 4.07}, "In2": {"Vzz_1e21_V_per_m2": 2.22, "asymmetry": 0.0, "Vzz_axis": "along c", "isotope": "115In", "quadrupole_coupling_size_MHz": 41.4, "highest_NQR_line_MHz": 6.89}, "Te": {"Vzz_1e21_V_per_m2": -24.3, "asymmetry": 0.59}}}, "structure": {"cell": {"a": 6.292, "c": 12.475}, "sites": [["Cd", "2a", 0, 0, 0], ["In", "2b", 0, 0, 0.5], ["In", "2c", 0, 0.5, 0.25], ["Te", "8g", 0.2236, 0.2721, 0.6376]], "relaxed_in": "r²SCAN+rVV10", "starting_structure": "a measured one from the Crystallography Open Database"}, "ground_state": {"method": "r²SCAN+rVV10", "program": "dft", "energy_above_hull_meV_per_atom": 0, "magnetic_order": "none"}, "notes_on_the_results": {"notes": ["By Löwdin's projections, In1's p orbital along the axis of Vzz holds 0.58 electrons, and the two across it 0.59 each on average; In2's p orbital along the axis of Vzz holds 0.59 electrons, and the two across it 0.59 each on average. These counts move charge from anions to cations, so they compare only between sites with like neighbours, and to about 0.03 electron. In our tests an imbalance of under 0.2 electron followed the gradient poorly."]}, "run_times": {"this_property": ["r²SCAN+rVV10 single point with electric field gradients (7 atoms, 144 k-points): 23 s on 4 vCPUs (AMD EPYC).", "r²SCAN+rVV10 single point (7 atoms, 144 k-points): 50 s on 4 vCPUs (Intel Xeon).", "Together these used 4.9 vCPU-minutes."]}}